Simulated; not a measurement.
{"formula": "Yb(SeO3)Cl", "space_group": "Pnma", "property": "magnetic ground state among collinear orders", "method": {"name": "r²SCAN", "program": "dft", "known_error": "On compounds of Ce, Yb and the actinides in our tests, it told rightly whether a magnet has a net moment or is an antiferromagnet in 29 of 41, and gave moments to 30 of 43 that have no magnetic order."}, "notes": ["The moments are spins alone, and a site's is that within a sphere whose radius is about 0.4 of its atom's shortest bond.", "The values with spin–orbit coupling rest on a further run, with no atom moved and the spins started along c. All the others leave it out.", "r²SCAN binds trivalent Yb too weakly, by about 0.6 eV for each Yb atom beyond its usual error, and divalent YbCl₂ by 0.4, in our tests against measurement. It also puts Yb's filled 4f levels too high, which narrows the gap of a compound of divalent Yb or closes it.", "Beside the open 4f shell of trivalent Ce, Eu or Yb, the gap in r²SCAN usually opens at the 4f levels, and was 4 to 8 times too narrow in our tests on five oxides."], "caution": "Some of these results are doubtful; see the notes after them.", "structure": {"cell": {"a": 7.223, "b": 6.862, "c": 8.682}, "sites": [["Yb", "4c", 0.1023, 0.25, 0.0402], ["Se", "4c", 0.2118, 0.25, 0.6355], ["Cl", "4c", 0.4359, 0.25, 0.1849], ["O", "4c", 0.2537, 0.25, 0.8251], ["O", "8d", 0.1386, 0.5723, 0.0707]], "relaxed_in": "r²SCAN", "starting_structure": "a calculated one from the Materials Project"}, "values": {"magnetic_order": "antiferromagnetic", "kind_of_order_is_decided_in_this_method": false, "net_moment_μB_per_formula_unit": 0.0, "site_moments_μB": {"Yb": [0.93, -0.93]}, "with_spin_orbit": {"sizes_of_spin_moments_μB": {"Yb": 0.85}}, "without_it_on_the_same_k_points": {"sizes_of_spin_moments_μB": {"Yb": 0.93}}, "list_of_orders": [{"order": "spins opposed in half of the Yb–Yb pairs at 3.79 Å, none at 5.13 Å and all at 6.20 Å", "energy_meV_per_magnetic_atom": -17.8}, {"order": "the ground state's order (spins opposed in half of the Yb–Yb pairs at 3.79 Å, none at 5.13 Å and none at 6.20 Å)", "energy_meV_per_magnetic_atom": -17.7}, {"order": "spins opposed in half of the Yb–Yb pairs at 3.79 Å, half at 5.13 Å and half at 6.20 Å", "energy_meV_per_magnetic_atom": -17.6}, {"order": "spins opposed in half of the Yb–Yb pairs at 3.79 Å, all at 5.13 Å and none at 6.20 Å", "energy_meV_per_magnetic_atom": -17.5}, {"order": "parallel spins", "energy_meV_per_magnetic_atom": 0}]}, "ground_state": {"method": "r²SCAN", "program": "dft", "energy_above_hull_meV_per_atom": 0}, "notes_on_the_results": {"notes": ["By their coarse meshes of k-points, the list's energies can be several meV off.", "The crystal's relaxation moved far from the starting structure.", "The magnetic order is undecided, since the states that were compared may fill their orbitals differently. The values are for the one that ends lowest. Spins are opposed in half of the Yb–Yb pairs at 3.80 Å and in none at 5.13 Å. The spins form (010) layers 3.4 Å apart, two up and two down. The pairs that Cl bridges at over 140° are Yb–Cl–Yb at 5.13 Å (144°), all parallel.", "This is the lowest state found from 15 collinear starts. The list's distances and energies, per Yb, are from rougher runs with fewer k-points, on the structure relaxed from parallel spins. With the two compared states relaxed and with the full k-points, this state lies 20 meV per Yb below parallel spins. The order that is lowest in the list ends 0.2 meV per Yb above this one. The list leaves out further states, from +0.2 up.", "In our runs on such 4f spins, the parallel order and the best opposed one mostly lie within a few meV, so a difference this large probably comes from another filling of the 4f orbitals. So the order is in doubt.", "In its magnetic order, a distortion strains the crystal by up to 0.7% and shifts atoms by up to 0.04 Å, which is averaged out in the structure that is given."]}}